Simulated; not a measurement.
{"formula": "K3Na2LiTeO6", "space_group": "Cc", "property": "spin–orbit splittings at the band edges", "method": {"name": "r²SCAN with spin–orbit coupling", "program": "dft", "known_error": "In our tests on 11 semiconductors with no atom heavier than tellurium, r²SCAN's split-off energies were typically 5% under the measured ones (in Carrier and Wei, arXiv:cond-mat/0403409), while its gaps are usually too narrow, and its spin splittings have had only one test against measurement (Sakano et al., arXiv:1205.3005)."}, "notes": ["The bands, and so the gap, were made self-consistent with spin–orbit coupling, with no atom moved.", "Coordinates of k are in the reciprocal axes of the conventional cell.", "The remaining notes are on the crystal's structure and ground state.", "The gap in r²SCAN is typically 20 to 30% too narrow, by our tests."], "values": {"r²SCAN_gap_without_the_coupling_eV": 3.11, "r²SCAN_gap_with_the_coupling_eV": 3.11, "valence_top_at": "near k = (0, 0.92, 0)", "conduction_bottom_at": "Γ", "valence_spin_splitting_meV": 1, "valence_spin_splitting_coefficient_α_eV_Å": "under 0.05", "conduction_spin_splitting_meV": 0, "conduction_spin_splitting_coefficient_α_eV_Å": "under 0.05"}, "structure": {"cell": {"a": 9.238, "b": 11.909, "c": 6.761, "beta": 93.7}, "sites": [["K", "4a", 0, 0.0167, 0], ["K", "4a", 0.1476, 0.4598, 0.5343], ["K", "4a", 0.3294, 0.0485, 0.3464], ["Na", "4a", 0.0476, 0.2709, 0.8826], ["Na", "4a", 0.2443, 0.2854, 0.1854], ["Li", "4a", 0.1368, 0.2196, 0.5323], ["Te", "4a", 0.3892, 0.2426, 0.781], ["O", "4a", 0.0025, 0.3799, 0.1805], ["O", "4a", 0.0637, 0.1627, 0.2823], ["O", "4a", 0.2136, 0.1473, 0.7699], ["O", "4a", 0.2771, 0.3673, 0.878], ["O", "4a", 0.3323, 0.2874, 0.507], ["O", "4a", 0.4469, 0.1996, 0.0552]], "relaxed_in": "r²SCAN", "starting_structure": "a measured one from the Crystallography Open Database"}, "ground_state": {"method": "r²SCAN", "program": "dft", "energy_above_hull_meV_per_atom": 0, "magnetic_order": "none"}, "notes_on_the_results": {"notes": ["Without the coupling, neither edge is a threefold level that lies clear of the other bands, so no split-off energy is given.", "Spins at the valence edge: the band's two branches lie within 1 meV of each other. Near the zone-boundary point k = (0, 1, 0) they have no splitting that is linear in k, or one with a coefficient under 0.05 eV Å. The fit gives about 0.006, which is too small to be resolved here.", "Spins at the conduction edge: the band's two branches lie within 1 meV of each other. Near Γ they have no splitting that is linear in k, or one with a coefficient under 0.05 eV Å. The fit gives about 0.005, which is too small to be resolved here."]}, "run_times": {"this_property": ["r²SCAN+SOC single point with band energies (26 atoms, 24 k-points, with a search for the band edges over many further k-points): 2.2 min on 16 vCPUs (AMD EPYC)."]}}